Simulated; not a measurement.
{"formula": "Al6C3N2", "space_group": "R-3m", "property": "point defect", "of": {"defect": "O on N's site"}, "method": {"name": "r²SCAN supercell at one k-point, searched from several starting structures in PBEsol, corrected for its size, and set against HSE06's band edges", "program": "VASP 6.6.1, with our DFT code for the band edges and the permittivity, and pydefect 0.10.1 for the correction", "known_error": "Twenty donors' levels were 0.15 eV from measured ones on average, but the seven deeper than 0.1 eV were 0.4 off and the worst 1.4; formation energies were 0.5 eV off for Schottky and Frenkel pairs, nearly all in halides, and a like calculation of neutral oxygen vacancies was 0.8 eV off; those tests had no host whose gap r²SCAN closes."}, "notes": ["Charges from +1 to −1 were calculated, in a supercell of 99 atoms whose images lie 9.8 Å apart. There, at one mean-value k-point, away from Γ, VASP relaxed nine defect structures with PBEsol, and then, with r²SCAN, the best at each charge that the defect held. A relaxation stops, often at its first step in the second functional, once it is predicted to gain under 4 meV more in the first or 8 meV in the second, and that gain is counted. One that runs out of steps may have up to 50 meV left. The size correction (after Kumagai and Oba) uses a static permittivity of 12.2 to 13.2 by axis, from our DFT code's perturbation theory with r²SCAN. That functional gives this crystal next to no gap, so the permittivity is a rough one, from a coarse k-mesh that avoids the points of high symmetry, and with the response to a field in HSE06."], "caution": "Some of these results are doubtful; see the notes after them.", "structure": {"cell": {"a": 3.257, "c": 40.257}, "sites": [["Al", "6c", 0, 0, 0.0873], ["Al", "6c", 0, 0, 0.1893], ["Al", "6c", 0, 0, 0.3087], ["C", "3a", 0, 0, 0], ["C", "6c", 0, 0, 0.1349], ["N", "6c", 0, 0, 0.2636]], "relaxed_in": "r²SCAN", "starting_structure": "a measured one from the Crystallography Open Database"}, "values": {"host_band_gap_eV": 0.41, "stable_charges": [1, 0], "further_charges_may_be_stable": true, "transition_levels": [{"charges": "+1/0", "above_valence_band_eV": null, "below_conduction_band_eV": null}], "formation_energy_with_fermi_level_at_valence_band_top_eV": {"+1": 0.23, "0": null}, "formation_energy_with_fermi_level_in_mid_gap_eV": 0.44, "growth_for_these_energies": {"favours_the_defect": "most", "chemical_potentials_from_elements_at_0_K_eV": {"O": -5.52, "N": -3.26}, "in_equilibrium_with": ["the phases into which the crystal would decompose, in its place", "elemental Al", "solid Al₄C₃ from the Materials Project", "solid Al₄CO₄ from the Materials Project"]}}, "ground_state": {"method": "r²SCAN", "program": "our DFT code", "energy_above_hull_meV_per_atom": 101, "magnetic_order": "none"}, "notes_on_the_results": {"notes": ["Aligned by the mean electrostatic potential, HSE06's valence-band top lies 0.47 eV below r²SCAN's, and its conduction-band bottom 0.08 eV below r²SCAN's, whose gap is 0.02 eV with the supercell's settings. Since its bands meet or nearly do, r²SCAN's edges needn't be the same states as HSE06's, so whatever rests on them is rough. Unless it is said below, a deep level stays put while those edges move, so its depth changes by that edge's shift.", "The level (+1/0) isn't settled: at a charge of 0, not every starting structure settled in the search for a distortion that traps its electron. It isn't known whether the defect can turn negative.", "At a charge of +1, it has 4 Al at 1.79 to 2.19 Å, where N had 4 Al at 1.81 to 2.01 Å.", "These energies put the crystal 101 meV per atom above its competing phases of other formulas, so it is taken as level with them, which narrows the chemical potentials' range or fixes them.", "At a charge of −1 the extra electrons spread widely from each of the search's usual starting structures that settled in PBEsol, whose conduction band lies too low. So four distorted starting structures were relaxed again at a k-point where that band lies 0.40 eV higher. The lowest structure that kept those electrons localised was relaxed in r²SCAN at the usual k-point, and kept them there too.", "These further numbers aren't settled. With a calculated band mass of 0.43 free-electron masses, a hydrogen-like model would bind the electron at a charge of 0 by roughly 0.035 eV.", "These numbers aren't settled, and are only for information. With the Fermi level at the valence-band top, the formation energy came out at 0.60 eV or less at a charge of 0. A bound isn't a run's energy, but that of the next charge with a weakly bound carrier added.", "With the Fermi level at the valence-band top, the formation energy is 1.90 eV at a charge of −1. By these runs that charge is never stable, and in a larger cell the defect may not keep it.", "N₂ and O₂ are taken as no richer than at 1000 K and 1 bar, and all else is at 0 K. No growth is in equilibrium with so unstable a crystal. Its own atoms' chemical potentials are on average 0.10 eV higher than those that are used, and one element's may be several times that, which would shift the formation energies, but not the levels.", "With so narrow a gap in r²SCAN the bands are far from parabolic, so the band mass is rough, and so is a shallow level's depth. Only the nearest neighbours are listed, so longer bonds may be left out.", "The remaining notes are on the crystal's structure and ground state.", "The ground state's bands, in r²SCAN, touch or overlap only slightly, and that functional can close a real gap."]}, "run_times": {"this_property": ["Our DFT code, r²SCAN single point (11 atoms, 100 k-points): 5 s on 4 vCPUs (AMD EPYC).", "Our DFT code, HSE06 single point (11 atoms, 128 k-points): 14 s on 16 vCPUs (AMD EPYC).", "Our DFT code, r²SCAN single point with band energies (11 atoms, 196 k-points, bands at 4 k-points): 6 s on 4 vCPUs (AMD EPYC).", "Our DFT code, r²SCAN DFPT permittivity and Born charges with their ground state (11 atoms, 100 k-points): 41 s on 16 vCPUs (AMD EPYC).", "Our DFT code, HSE06 DFPT permittivity and Born charges with their ground state (11 atoms, 100 k-points): 31 min on 16 vCPUs (AMD EPYC).", "Our DFT code, r²SCAN DFPT Γ-point phonons with their ground state (11 atoms, 100 k-points): 2.1 min on 16 vCPUs (AMD EPYC).", "pydefect, finite-size charge corrections, 9 runs: 2 to 3 s each on 4 vCPUs (AMD EPYC), summing to 25 s.", "Its runs, timed or not, include those on the perfect crystal, and any on an element, but not those behind its hull of competing phases."]}}